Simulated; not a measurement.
{"series": "Ions by the loss of X from Sb(NCO)X2, in the gas", "what_changes": "the ligand X", "about": "These values are gathered from the members' own records, and the series may have further members that aren't given here. A pair of members is compared in the methods that have both. The methods disagree on it if two put it in opposite orders, each by more than any stated margin, and it's otherwise too close to tell if one is within that margin. Signs are counted likewise. A percentage is null where the mean size is within the margin. Agreement between methods doesn't show that they're right.", "quantities": [{"quantity": "the threshold at 0 K of dissociative attachment, with the electron on what is lost, in eV", "methods_and_checks": ["A threshold is the least energy that an electron has to bring for the parts at rest, with no barrier or resonance calculated, and a negative one means that the step gives out energy. Single points in PySCF, in a triple-zeta basis with diffuse functions (quadruple zeta for CCSD(T)), on ωB97X-D3(BJ) structures, with a shared spin–orbit shift and, unless the value is vertical, zero-point energy. A member may never have been made. Each ion has the lowest form that any start reached. Other isomers weren't searched for, and may lie lower. Thresholds of attachment aren't checked against measurements."], "members": [{"member": "e⁻ + SbH2(NCO) → SbH(NCO) + H⁻ (X = H)", "ωB97M-V": 1.92, "PBE0-D3(BJ)": 2.02, "r²SCAN-D4": 1.94, "B2GP-PLYP-D3(BJ)": 2.11, "CCSD(T)": 1.99}, {"member": "e⁻ + SbMe2(NCO) → SbMe(NCO) + CH3⁻ (X = Me)", "ωB97M-V": 2.48, "PBE0-D3(BJ)": 2.55, "r²SCAN-D4": 2.44, "B2GP-PLYP-D3(BJ)": 2.52, "CCSD(T)": 2.47}, {"member": "e⁻ + SbCl2(NCO) → SbCl(NCO) + Cl⁻ (X = Cl)", "ωB97M-V": -0.21, "PBE0-D3(BJ)": -0.14, "r²SCAN-D4": -0.17, "B2GP-PLYP-D3(BJ)": -0.16, "CCSD(T)": -0.13}], "agreement": {"margin": 0.05, "all methods": {"on_each_member's_sign": {"agree": 3, "disagree": 0}, "on_each_pair's_order": {"agree": 3, "disagree": 0}}, "PBE0-D3(BJ) against ωB97M-V": {"on_each_member's_sign": {"agree": 3, "disagree": 0}, "on_each_pair's_order": {"agree": 3, "disagree": 0}, "mean_difference": 0.08, "mean_absolute_difference_as_percent_of_the_mean_size": 5.2, "mean_absolute_difference_in_changes_between_members_as_percent_of_their_mean_size": 1.1}, "r²SCAN-D4 against ωB97M-V": {"on_each_member's_sign": {"agree": 3, "disagree": 0}, "on_each_pair's_order": {"agree": 3, "disagree": 0}, "mean_difference": 0.00667, "mean_absolute_difference_as_percent_of_the_mean_size": 2.2, "mean_absolute_difference_in_changes_between_members_as_percent_of_their_mean_size": 3.0}, "B2GP-PLYP-D3(BJ) against ωB97M-V": {"on_each_member's_sign": {"agree": 3, "disagree": 0}, "on_each_pair's_order": {"agree": 3, "disagree": 0}, "mean_difference": 0.0933, "mean_absolute_difference_as_percent_of_the_mean_size": 6.1, "mean_absolute_difference_in_changes_between_members_as_percent_of_their_mean_size": 5.6}, "CCSD(T) against ωB97M-V": {"on_each_member's_sign": {"agree": 3, "disagree": 0}, "on_each_pair's_order": {"agree": 3, "disagree": 0}, "mean_difference": 0.0467, "mean_absolute_difference_as_percent_of_the_mean_size": 3.5, "mean_absolute_difference_in_changes_between_members_as_percent_of_their_mean_size": 3.3}}}, {"quantity": "the threshold at 0 K of dissociative ionisation, in eV", "methods_and_checks": ["A threshold is the least energy that an electron has to bring for the parts at rest, with no barrier or resonance calculated, and a negative one means that the step gives out energy. Single points in PySCF, in a triple-zeta basis with diffuse functions (quadruple zeta for CCSD(T)), on ωB97X-D3(BJ) structures, with a shared spin–orbit shift and, unless the value is vertical, zero-point energy. A member may never have been made. Each ion has the lowest form that any start reached. Other isomers weren't searched for, and may lie lower. The check that follows covers only the members that are marked as within it. On 16 measured thresholds of dissociative ionisation (of halomethanes, three hydrides and three carbonyls), ωB97M-V is off by a mean of 0.25 eV (2.1%), which passes the limit of 3% that was set beforehand, as do its trends."], "members": [{"member": "e⁻ + SbH2(NCO) → SbH(NCO)⁺ + H + 2 e⁻ (X = H)", "ωB97M-V": 10.95, "PBE0-D3(BJ)": 10.9, "r²SCAN-D4": 10.95, "B2GP-PLYP-D3(BJ)": 10.84, "CCSD(T)": 10.94}, {"member": "e⁻ + SbMe2(NCO) → SbMe(NCO)⁺ + CH3 + 2 e⁻ (X = Me)", "ωB97M-V": 10.29, "PBE0-D3(BJ)": 10.24, "r²SCAN-D4": 10.1, "B2GP-PLYP-D3(BJ)": 10.2, "CCSD(T)": 10.28}, {"member": "e⁻ + SbCl2(NCO) → SbCl(NCO)⁺ + Cl + 2 e⁻ (X = Cl)", "ωB97M-V": 11.53, "PBE0-D3(BJ)": 11.52, "r²SCAN-D4": 11.55, "B2GP-PLYP-D3(BJ)": 11.45, "CCSD(T)": 11.5}], "agreement": {"margin": 0.05, "all methods": {"on_each_member's_sign": {"agree": 3, "disagree": 0}, "on_each_pair's_order": {"agree": 3, "disagree": 0}}, "PBE0-D3(BJ) against ωB97M-V": {"on_each_member's_sign": {"agree": 3, "disagree": 0}, "on_each_pair's_order": {"agree": 3, "disagree": 0}, "mean_difference": -0.0367, "mean_absolute_difference_as_percent_of_the_mean_size": 0.3, "mean_absolute_difference_in_changes_between_members_as_percent_of_their_mean_size": 3.2}, "r²SCAN-D4 against ωB97M-V": {"on_each_member's_sign": {"agree": 3, "disagree": 0}, "on_each_pair's_order": {"agree": 3, "disagree": 0}, "mean_difference": -0.0567, "mean_absolute_difference_as_percent_of_the_mean_size": 0.6, "mean_absolute_difference_in_changes_between_members_as_percent_of_their_mean_size": 16.9}, "B2GP-PLYP-D3(BJ) against ωB97M-V": {"on_each_member's_sign": {"agree": 3, "disagree": 0}, "on_each_pair's_order": {"agree": 3, "disagree": 0}, "mean_difference": -0.0933, "mean_absolute_difference_as_percent_of_the_mean_size": 0.9, "mean_absolute_difference_in_changes_between_members_as_percent_of_their_mean_size": 2.4}, "CCSD(T) against ωB97M-V": {"on_each_member's_sign": {"agree": 3, "disagree": 0}, "on_each_pair's_order": {"agree": 3, "disagree": 0}, "mean_difference": -0.0167, "mean_absolute_difference_as_percent_of_the_mean_size": 0.2, "mean_absolute_difference_in_changes_between_members_as_percent_of_their_mean_size": 1.6}}}, {"quantity": "the threshold at 0 K of dissociative attachment, with the electron on what remains, in eV", "methods_and_checks": ["A threshold is the least energy that an electron has to bring for the parts at rest, with no barrier or resonance calculated, and a negative one means that the step gives out energy. Single points in PySCF, in a triple-zeta basis with diffuse functions (quadruple zeta for CCSD(T)), on ωB97X-D3(BJ) structures, with a shared spin–orbit shift and, unless the value is vertical, zero-point energy. A member may never have been made. Each ion has the lowest form that any start reached. Other isomers weren't searched for, and may lie lower. Thresholds of attachment aren't checked against measurements."], "members": [{"member": "e⁻ + SbH2(NCO) → SbH(NCO)⁻ + H (X = H)", "ωB97M-V": 0.89, "PBE0-D3(BJ)": 0.89, "r²SCAN-D4": 0.96, "B2GP-PLYP-D3(BJ)": 0.88, "CCSD(T)": 0.87}, {"member": "e⁻ + SbMe2(NCO) → SbMe(NCO)⁻ + CH3 (X = Me)", "ωB97M-V": 1.01, "PBE0-D3(BJ)": 1.04, "r²SCAN-D4": 0.93, "B2GP-PLYP-D3(BJ)": 0.99, "CCSD(T)": 0.95}, {"member": "e⁻ + SbCl2(NCO) → SbCl(NCO)⁻ + Cl (X = Cl)", "ωB97M-V": 1.4, "PBE0-D3(BJ)": 1.49, "r²SCAN-D4": 1.59, "B2GP-PLYP-D3(BJ)": 1.42, "CCSD(T)": 1.38}], "agreement": {"margin": 0.05, "all methods": {"on_each_member's_sign": {"agree": 3, "disagree": 0}, "on_each_pair's_order": {"agree": 2, "disagree": 0, "too_close_to_tell": 1}}, "PBE0-D3(BJ) against ωB97M-V": {"on_each_member's_sign": {"agree": 3, "disagree": 0}, "on_each_pair's_order": {"agree": 3, "disagree": 0}, "mean_difference": 0.04, "mean_absolute_difference_as_percent_of_the_mean_size": 3.6, "mean_absolute_difference_in_changes_between_members_as_percent_of_their_mean_size": 17.6}, "r²SCAN-D4 against ωB97M-V": {"on_each_member's_sign": {"agree": 3, "disagree": 0}, "on_each_pair's_order": {"agree": 2, "disagree": 0, "too_close_to_tell": 1}, "mean_difference": 0.06, "mean_absolute_difference_as_percent_of_the_mean_size": 10.3, "mean_absolute_difference_in_changes_between_members_as_percent_of_their_mean_size": 52.9}, "B2GP-PLYP-D3(BJ) against ωB97M-V": {"on_each_member's_sign": {"agree": 3, "disagree": 0}, "on_each_pair's_order": {"agree": 3, "disagree": 0}, "mean_difference": -0.00333, "mean_absolute_difference_as_percent_of_the_mean_size": 1.5, "mean_absolute_difference_in_changes_between_members_as_percent_of_their_mean_size": 7.8}, "CCSD(T) against ωB97M-V": {"on_each_member's_sign": {"agree": 3, "disagree": 0}, "on_each_pair's_order": {"agree": 3, "disagree": 0}, "mean_difference": -0.0333, "mean_absolute_difference_as_percent_of_the_mean_size": 3.0, "mean_absolute_difference_in_changes_between_members_as_percent_of_their_mean_size": 7.8}}}]}